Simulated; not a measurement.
{"formula": "K3NiPd3O8", "space_group": "C2/m", "property": "effective masses", "method": {"name": "r²SCAN+U without spin–orbit coupling or phonons, as the bare bands' conductivity masses, averaged over each edge's carriers at 300 K", "program": "The DFT code and BoltzTraP2 26.3.1"}, "notes": ["A carrier's mass is the harmonic mean over directions.", "The distance to the next band is the least at one k-point, among the states within 0.1 eV of the edge.", "The moments are held in their order, which a real crystal may have lost at 300 K. Another order, even of nearly the same energy, can halve or double a heavy mass.", "Values are capped at 50 mₑ. A heavier mass is only rough, and the interpolation's noise can make it far too light.", "These masses can depend strongly on the U, and with the same U two codes differed by a quarter in one of our tests. Real carriers in such a crystal may hop as small polarons, which are left out.", "The remaining notes are on the crystal's structure and ground state.", "r²SCAN+U can choose the wrong magnetic order, or give one to a crystal that really has none."], "caution": "Some of these results are doubtful; see the notes after them.", "structure": {"cell": {"a": 10.965, "b": 6.149, "c": 6.927, "beta": 120.68}, "sites": [["K", "2a", 0, 0, 0], ["K", "4e", 0.25, 0.25, 0], ["Ni", "2c", 0, 0, 0.5], ["Pd", "2d", 0, 0.5, 0.5], ["Pd", "4f", 0.25, 0.25, 0.5], ["O", "4i", 0.2265, 0, 0.6708], ["O", "4i", 0.2584, 0, 0.3181], ["O", "8j", 0.0343, 0.255, 0.3355]], "relaxed_in": "r²SCAN+U (U = 2.4 eV on Ni)", "starting_structure": "a calculated one from the Alexandria database"}, "values": {"electron_mass_mₑ": 2.9, "electron_masses_by_direction_mₑ": {"along b": 1.7, "at 8° from c": 2.8, "at 8° from the normal to the bc plane": 13}, "electron_density_of_states_mass_mₑ": 6.8, "effective_density_of_conduction_states_at_300_K_per_cm3": 4.5e+20, "distance_to_the_next_conduction_band_of_its_spin_eV": 0.0, "hole_mass_mₑ": 17, "hole_masses_by_direction_mₑ": {"at 10° from a": 7.0, "along b": 37, "at 10° from the normal to the ab plane": "over 50"}, "hole_density_of_states_mass_mₑ": 12, "effective_density_of_valence_states_at_300_K_per_cm3": 1e+21, "distance_to_the_next_valence_band_of_its_spin_eV": 0.1}, "ground_state": {"method": "r²SCAN+U", "program": "dft", "energy_above_hull_meV_per_atom": 54, "magnetic_order": "antiferromagnetic"}, "notes_on_the_results": {"notes": ["Holes: 7.03 mₑ at 10° from a, 36.8 along b and 110 at 10° from the normal to the ab plane, with a harmonic mean of 16.8. Their density-of-states mass, with all bands and valleys, is 11.7 mₑ. At the edge's own wavevector, the next band of its spin lies 0.21 eV lower. Among the states within 0.1 eV of the edge, that vertical distance falls to about 0.10 eV.", "The gap of these bands, 0.97 eV, is well under HSE06's, 2.25, but HSE06 can overstate the gaps of such compounds, so either may be the nearer.", "The magnetic cell is twice as large as the crystal's primitive cell. That folds the bands, so the next band can be the same one, brought from another wavevector.", "The remaining notes are on the crystal's structure and ground state.", "The crystal has moments on Pd, which has no U, and in our tests on such compounds the gap in r²SCAN+U was typically a third of HSE06's."], "on_the_method": {"known_error": "We have no test on magnets or on bands as narrow as its holes', whose masses depend strongly on the functional and the U, and whose real carriers often hop as small polarons."}}, "run_times": {"this_property": ["r²SCAN+U single point with band energies, 7 runs (30 atoms, 98 k-points, spin-polarised): from 50 s (bands at 1 k-point) to 5.5 min (bands at 320 k-points) on 16 vCPUs (Intel Xeon), summing to 21 min.", "BoltzTraP2, band interpolation and Boltzmann transport (30 atoms, 18 bands, 809 irreducible k-points): 29 s on 4 vCPUs (Intel Xeon).", "Together these used 5.6 vCPU-hours."]}}